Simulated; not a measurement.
{"formula": "LaRu4Sb12", "space_group": "Im-3", "property": "relaxed structure and ground state", "method": {"name": "vdW-DF-cx", "program": "VASP 6.6.1", "in_general": "The crystal is relaxed with density functional theory in VASP, a plane-wave PAW code, using vdW-DF-cx, a nonlocal van der Waals functional, with spin. DFT starts from a learned potential's guess (PET-MAD or PET-OMat) where that lies near the starting structure, and from the starting structure too where the guess goes far. A few collinear magnetic orders are tried wherever a moment survives, and the relaxation keeps the starting symmetry unless such an order lowers it. All this is at 0 K, for perfectly ordered crystals, without zero-point energy, spin–orbit coupling or a Hubbard U. VASP gives the energies, forces and stresses, and our own optimiser moves the atoms and the cell, with the stress corrected for the finite cutoff."}, "structure": {"cell": {"a": 9.291}, "sites": [["La", "2a", 0, 0, 0], ["Ru", "8c", 0.25, 0.25, 0.25], ["Sb", "24g", 0, 0.1584, 0.3406]], "relaxed_in": "vdW-DF-cx", "starting_structure": "a calculated one from the Materials Project", "before_relaxation": {"space_group": "Im-3", "cell": {"a": 9.337}, "sites": [["La", "2a", 0, 0, 0], ["Ru", "8c", 0.25, 0.25, 0.25], ["Sb", "24g", 0, 0.1586, 0.3412]]}}, "values": {"volume_Å3_per_atom": 23.59, "density_g_per_cm3": 8.3, "formation_energy_eV_per_atom": -0.349, "band_gap_eV": 0.0, "magnetic_order": "none"}, "notes_on_the_results": {"notes": ["Relaxed LaRu₄Sb₁₂: space group Im-3, 17 atoms in the primitive cell, 23.59 Å³ per atom, 8.30 g/cm³", "Neighbours: La has 12 Sb at 3.49 Å [distorted icosahedron]. Ru has 6 Sb at 2.61 Å [octahedron, angles 84 to 96°]. Sb has 2 Ru at 2.61 Å (125° apart), 2 Sb at 2.94 and 2.96 Å and 1 La at 3.49 Å.", "Formation energy: −0.349 eV per atom, from double hcp La (space group P6_3/mmc), hcp Ru (space group P6_3/mmc) and rhombohedral Sb (space group R-3m).", "Magnetism: no moments survive from a start with parallel spins.", "Band gap (vdW-DF-cx): none, so it is a metal. Its Fermi level lies about 0.7 eV below a gap of about 0.3 eV, with 1 hole between them for every 17 atoms. The density of states at the Fermi level, averaged over about 0.1 eV, is 0.51 per eV per atom."]}, "run_times": {"this_calculation": ["VASP, vdW-DF-cx single point, 2 runs (17 atoms): 94 s (3×3×3 k-mesh, spin-polarised, light settings) and 14 min (5×5×5 k-mesh) on 32 vCPUs (AMD EPYC).", "The learned potential PET-OMat, finite-difference Hessian to precondition DFT's relaxation (17 atoms): 13 s on 4 vCPUs (AMD EPYC).", "VASP, vdW-DF-cx relaxation (17 atoms, 4×4×4 k-mesh, 3 steps): 5.3 min on 32 vCPUs (AMD EPYC).", "VASP, vdW-DF-cx single point with band energies (17 atoms, 5×5×5 k-mesh, bands at 23 k-points): 7.2 min on 32 vCPUs (Intel Xeon).", "Together these used 15 vCPU-hours."]}}